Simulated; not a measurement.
{"material": "amorphous SiO₂/largely crystalline HfO₂ with an oxide layer of 50% Ba and 50% P", "family": "dipole layers between amorphous silica and largely crystalline hafnia", "design": {"dopant": "P", "codopant": "Ba", "share": 50}, "added_cations_1e14_per_cm2": {"Ba": 3.63, "P": 3.63}, "method": "Learned potentials made this structure. NEP89 quenched the two films, and PET-MAD relaxed them, and then, with every mass set to 25 u, melted the middle of the stack at 5000 K, held it at 3200 K for 4.5 ps, cooled it to 1400 K in 9 ps and then to 100 K, and relaxed it. r²SCAN at 500 eV (PAW, Γ point, dipole correction) then relaxed it for up to 12 steps, towards 0.12 eV/Å. Atoms tagged 0 stayed where the potentials put them, and those tagged 2 moved as one body. The undoped stacks' and crystalline oxides' values were calculated beforehand in the DFT code, with the same PAW files. A threshold shift is the vacuum step of a blank, which is the same stack with a layer of HfO₂, less this stack's. In trials with P alone, no chain of bonds joined the silica to the hafnia in 3 of 16 cells. The shift of such a cell is that of two separate faces with the oxide between them, and not of a bonded gate stack.", "check_against_measurements": "This method missed its check: for six elements, differences between mean shifts were 0.32 V off, where 0.25 was allowed and predicting no change gives 0.44. That supports a large change's direction, and not its size. The other quantities are unchecked. No measured shift was compared for Ba. No measured shift was compared for P.", "limits": "There is no silicon channel, gate metal or fixed charge, and the layer was put at the interface by hand. The potentials have no explicit long-range electrostatics. PET-MAD's energies favour large dipoles more than r²SCAN's do, so it probably exaggerates differences between layers. The slab's free faces can set its gap. The melt's height is fixed by an assumed volume for each oxide, which the added thickness mostly repeats.", "note": "This is one small glass. Its step scatters from glass to glass by 0.6 to 1.2 V, depending on the layer, so only the mean of many is a prediction. A state's shares are as the DFT code divides it among the atoms, and another division would give other shares.", "zero_of_the_shifts": "The blank only adds HfO₂ to HfO₂, which should shift nothing, yet its vacuum step lies 0.26 ± 0.05 V from that of the stack with no layer, for an unknown cause. So the zero of these shifts is unsure by about that much, and those from the blank were mostly more negative than the measured ones.", "threshold_shift_of_all_cells_V": {"mean": -0.84, "standard_error": 0.082, "cells": 128, "mean_from_the_stack_with_no_layer": -0.575}, "r2SCAN": {"vacuum_step_hafnia_less_silica_eV": -0.018, "slab_gap_eV": 4.058, "highest_filled_state_shares": {"O": 0.96, "Si": 0.0, "Hf": 0.01, "P": 0.02, "Ba": 0.01}, "lowest_empty_state_shares": {"O": 0.71, "Si": 0.28, "Hf": 0.0, "P": 0.0, "Ba": 0.01}, "threshold_shift_V": -1.812, "largest_force_left_eV_per_angstrom": 0.096, "dopants": {"Ba": {"effective_coordination_number": 6.86, "oxygen_bond_angstrom": 2.839, "share_of_its_oxygens_on_Si": 0.13, "share_of_its_oxygens_on_Hf": 0.57}, "P": {"effective_coordination_number": 3.84, "oxygen_bond_angstrom": 1.541, "share_of_its_oxygens_on_Si": 0.12, "share_of_its_oxygens_on_Hf": 0.44}}, "Si_O_Si_bridges": 47, "oxygens_on_one_Si": 2, "O_O_bonds": 0}, "structure_from_the_learned_potentials": {"cell_angstrom": [10.5, 10.5, 30.0], "elements": "O O Si O O Si O O O O Si Si O Si O O Si Si Si O Si O O O Si Si O O O O Si Si O O O O Si O O O O O Si O Si Si O Si O O O O Si O O O O O O O O Si O Si Si Si O O Si O O O O O Hf O O O O O O Hf Hf Hf Hf O Hf Hf O O O O O O O Hf O Hf O O O O O O Hf O Hf Hf O O Hf O Hf O O O O O Hf Hf Hf O O Hf O O O Hf O O O Hf Hf O O Hf O O O O Hf Hf O O P O O P O O Ba P O P O O O O O O O O O Ba Ba Ba", "tags": "1001110011011110011100101001010001101000000101000011000101100111111101012112212121111221111122222121122112221122212211111111222211122122121122221111111111111111111111", "positions_angstrom": [[10.11, 5.436, 10.417], [4.109, 6.675, 7.403], [1.584, 4.051, 7.926], [9.118, 9.639, 12.098], [7.251, 5.869, 10.903], [0.903, 4.48, 10.782], [2.352, 7.379, 5.65], [8.678, 5.124, 7.543], [3.345, 2.078, 10.223], [8.666, 3.298, 9.6], [1.629, 8.667, 6.37], [8.805, 5.688, 11.401], [5.555, 8.117, 15.237], [1.803, 8.627, 9.594], [6.508, 10.165, 12.338], [1.655, 8.47, 7.996], [7.398, 9.168, 8.459], [2.512, 8.715, 13.325], [7.866, 10.414, 11.424], [1.942, 5.244, 11.801], [3.836, 0.393, 6.228], [2.869, 3.189, 7.458], [3.136, 7.229, 12.955], [0.127, 3.354, 7.762], [3.073, 6.403, 11.516], [7.943, 5.652, 6.179], [7.91, 9.407, 5.359], [0.296, 8.626, 10.247], [6.96, 10.434, 7.539], [1.061, 8.773, 12.623], [5.672, 6.67, 7.823], [6.789, 10.482, 5.918], [5.194, 10.15, 5.678], [2.709, 9.982, 9.839], [3.701, 9.761, 12.874], [5.534, 3.272, 6.584], [10.194, 8.483, 11.774], [0.074, 8.82, 5.882], [6.182, 8.06, 8.518], [6.534, 6.389, 6.491], [7.602, 4.289, 5.307], [2.514, 9.981, 5.976], [3.943, 3.288, 6.228], [5.268, 0.765, 10.115], [9.007, 8.393, 6.085], [5.105, 0.126, 13.055], [3.984, 0.674, 7.833], [2.973, 6.073, 6.397], [8.116, 2.613, 7.21], [3.692, 1.853, 5.474], [0.234, 3.037, 11.228], [1.816, 4.333, 9.484], [9.042, 3.619, 8.057], [3.614, 4.779, 5.574], [7.008, 1.477, 5.274], [4.555, 5.852, 11.128], [8.846, 6.849, 5.532], [2.607, 7.405, 10.323], [8.644, 4.189, 12.111], [8.65, 8.45, 7.683], [5.913, 5.393, 8.791], [3.746, 0.667, 9.419], [8.33, 1.509, 11.456], [9.082, 2.924, 11.132], [4.832, 2.142, 10.962], [5.849, 5.146, 10.408], [9.352, 7.08, 12.102], [5.654, 3.535, 10.738], [7.038, 2.917, 6.044], [7.722, 9.746, 9.942], [1.665, 5.462, 7.148], [4.824, 1.656, 12.531], [0.576, 6.014, 24.72], [6.864, 6.083, 20.798], [2.8, 4.256, 20.616], [8.216, 7.756, 22.711], [5.496, 0.76, 22.906], [0.146, 5.531, 17.21], [8.261, 2.504, 24.666], [1.626, 9.524, 20.737], [0.571, 2.514, 24.725], [5.36, 9.522, 19.215], [2.762, 7.729, 20.558], [0.084, 6.062, 19.396], [5.431, 5.998, 19.326], [0.569, 9.517, 24.726], [6.968, 4.255, 24.293], [7.976, 7.808, 20.513], [9.397, 9.497, 20.924], [4.054, 0.864, 19.031], [6.599, 0.793, 18.93], [4.131, 6.024, 21.045], [8.216, 4.253, 22.708], [8.261, 9.501, 24.672], [5.496, 4.26, 22.903], [1.718, 7.766, 24.297], [0.246, 0.762, 22.909], [2.752, 0.784, 20.573], [2.966, 7.771, 22.71], [4.139, 2.504, 21.052], [1.599, 2.57, 20.796], [8.216, 0.752, 22.713], [5.496, 7.763, 22.905], [1.359, 0.819, 18.997], [5.432, 2.558, 19.349], [0.244, 7.765, 22.91], [4.38, 2.511, 23.192], [6.967, 7.756, 24.296], [9.366, 2.401, 21.073], [4.916, 9.797, 17.032], [1.716, 0.765, 24.3], [8.266, 6.0, 24.666], [9.632, 2.51, 23.195], [6.865, 2.463, 20.841], [5.82, 2.508, 24.72], [3.012, 9.516, 24.671], [1.324, 7.69, 19.098], [9.33, 0.8, 18.972], [7.964, 4.265, 20.638], [0.274, 9.482, 19.22], [0.083, 2.44, 19.441], [4.138, 9.53, 20.945], [4.119, 4.273, 19.149], [7.963, 0.725, 20.545], [2.967, 4.263, 22.707], [3.017, 6.015, 24.661], [3.014, 2.518, 24.669], [9.634, 6.009, 23.194], [9.324, 7.713, 18.932], [0.101, 2.894, 17.25], [6.637, 4.252, 19.149], [9.63, 9.512, 23.198], [6.965, 0.755, 24.297], [6.815, 9.511, 20.725], [5.823, 6.009, 24.717], [4.384, 6.012, 23.189], [9.37, 6.11, 21.047], [0.246, 4.26, 22.909], [1.595, 5.906, 20.772], [0.951, 9.374, 17.15], [1.721, 4.263, 24.295], [4.379, 9.512, 23.196], [5.818, 9.508, 24.724], [2.967, 0.769, 22.714], [0.935, 4.206, 17.255], [1.438, 4.207, 18.787], [9.443, 4.236, 19.293], [5.856, 4.237, 16.399], [7.26, 9.779, 16.074], [6.607, 7.791, 18.87], [8.145, 1.688, 16.664], [0.682, 9.399, 15.628], [7.362, 4.218, 16.124], [5.792, 9.505, 15.792], [5.308, 0.133, 14.699], [5.501, 2.897, 17.187], [4.099, 7.709, 19.036], [4.946, 4.352, 15.198], [5.562, 5.58, 17.234], [10.105, 8.429, 15.243], [2.166, 8.816, 14.945], [2.089, 4.115, 16.301], [0.652, 0.337, 15.171], [8.113, 7.089, 16.428], [3.494, 6.406, 15.814], [2.859, 1.297, 16.602]]}, "structure_after_r2SCAN": {"cell_angstrom": [10.5, 10.5, 30.0], "elements": "O O Si O O Si O O O O Si Si O Si O O Si Si Si O Si O O O Si Si O O O O Si Si O O O O Si O O O O O Si O Si Si O Si O O O O Si O O O O O O O O Si O Si Si Si O O Si O O O O O Hf O O O O O O Hf Hf Hf Hf O Hf Hf O O O O O O O Hf O Hf O O O O O O Hf O Hf Hf O O Hf O Hf O O O O O Hf Hf Hf O O Hf O O O Hf O O O Hf Hf O O Hf O O O O Hf Hf O O P O O P O O Ba P O P O O O O O O O O O Ba Ba Ba", "tags": "1001110011011110011100101001010001101000000101000011000101100111111101012112212121111221111122222121122112221122212211111111222211122122121122221111111111111111111111", "positions_angstrom": [[10.193, 5.455, 10.407], [4.109, 6.675, 7.403], [1.584, 4.051, 7.926], [9.306, 9.656, 12.058], [7.356, 5.856, 10.864], [0.988, 4.509, 10.78], [2.352, 7.379, 5.65], [8.678, 5.124, 7.543], [3.42, 2.076, 10.21], [8.712, 3.327, 9.607], [1.629, 8.667, 6.37], [8.899, 5.702, 11.404], [6.107, 8.206, 14.924], [1.879, 8.597, 9.582], [6.692, 10.172, 12.228], [1.655, 8.47, 7.996], [7.398, 9.168, 8.459], [2.766, 8.749, 13.158], [8.055, 10.415, 11.374], [2.037, 5.267, 11.779], [3.836, 0.393, 6.228], [2.869, 3.189, 7.458], [3.35, 7.244, 12.862], [0.127, 3.354, 7.762], [3.194, 6.391, 11.468], [7.943, 5.652, 6.179], [7.91, 9.407, 5.359], [0.379, 8.558, 10.222], [6.96, 10.434, 7.539], [1.278, 8.753, 12.516], [5.672, 6.67, 7.823], [6.789, 10.482, 5.918], [5.194, 10.15, 5.678], [2.762, 9.962, 9.834], [3.935, 9.769, 12.626], [5.534, 3.272, 6.584], [10.35, 8.466, 11.771], [0.074, 8.82, 5.882], [6.182, 8.06, 8.518], [6.534, 6.389, 6.491], [7.602, 4.289, 5.307], [2.514, 9.981, 5.976], [3.943, 3.288, 6.228], [5.332, 0.747, 10.053], [9.007, 8.393, 6.085], [5.297, 0.147, 12.909], [3.984, 0.674, 7.833], [2.973, 6.073, 6.397], [8.116, 2.613, 7.21], [3.692, 1.853, 5.474], [0.327, 3.066, 11.216], [1.871, 4.342, 9.468], [9.042, 3.619, 8.057], [3.614, 4.779, 5.574], [7.008, 1.477, 5.274], [4.654, 5.796, 11.113], [8.846, 6.849, 5.532], [2.727, 7.372, 10.251], [8.75, 4.207, 12.114], [8.65, 8.45, 7.683], [5.913, 5.393, 8.791], [3.788, 0.652, 9.422], [8.491, 1.511, 11.422], [9.182, 2.951, 11.126], [4.936, 2.145, 10.889], [5.948, 5.127, 10.394], [9.47, 7.082, 12.118], [5.784, 3.509, 10.652], [7.038, 2.917, 6.044], [7.85, 9.744, 9.9], [1.665, 5.462, 7.148], [5.001, 1.689, 12.45], [1.43, 6.141, 24.378], [7.695, 6.198, 20.477], [3.629, 4.378, 20.285], [9.07, 7.882, 22.37], [6.35, 0.887, 22.565], [0.975, 5.657, 16.855], [9.115, 2.63, 24.324], [2.464, 9.65, 20.425], [1.425, 2.641, 24.384], [6.178, 9.638, 18.908], [3.58, 7.853, 20.221], [0.909, 6.204, 19.045], [6.253, 6.11, 19.02], [1.423, 9.643, 24.385], [7.822, 4.381, 23.951], [8.8, 7.92, 20.197], [10.219, 9.623, 20.608], [4.863, 1.012, 18.699], [7.407, 0.902, 18.577], [4.964, 6.138, 20.714], [9.07, 4.379, 22.366], [9.115, 9.627, 24.33], [6.35, 4.386, 22.561], [2.572, 7.892, 23.956], [1.1, 0.889, 22.568], [3.574, 0.919, 20.247], [3.82, 7.898, 22.369], [4.975, 2.639, 20.708], [2.421, 2.709, 20.459], [9.07, 0.878, 22.372], [6.35, 7.89, 22.563], [2.173, 0.944, 18.686], [6.252, 2.677, 18.999], [1.098, 7.891, 22.569], [5.234, 2.637, 22.851], [7.821, 7.882, 23.954], [10.192, 2.541, 20.732], [5.566, 9.796, 16.814], [2.57, 0.891, 23.959], [9.12, 6.126, 24.325], [10.486, 2.636, 22.853], [7.687, 2.583, 20.488], [6.674, 2.635, 24.378], [3.866, 9.643, 24.329], [2.147, 7.841, 18.745], [10.136, 0.938, 18.652], [8.798, 4.386, 20.301], [1.055, 9.618, 18.956], [0.898, 2.569, 19.109], [4.972, 9.652, 20.601], [4.934, 4.402, 18.803], [8.776, 0.855, 20.21], [3.821, 4.389, 22.365], [3.871, 6.142, 24.32], [3.868, 2.644, 24.327], [10.488, 6.135, 22.852], [10.131, 7.827, 18.615], [0.878, 3.011, 16.917], [7.469, 4.376, 18.808], [10.484, 9.638, 22.856], [7.819, 0.882, 23.956], [7.649, 9.632, 20.392], [6.677, 6.135, 24.375], [5.238, 6.138, 22.847], [10.212, 6.236, 20.706], [1.1, 4.386, 22.567], [2.426, 6.03, 20.404], [1.462, 9.6, 16.894], [2.575, 4.389, 23.954], [5.233, 9.639, 22.854], [6.672, 9.634, 24.382], [3.821, 0.896, 22.372], [1.725, 4.311, 16.909], [2.259, 4.313, 18.42], [10.267, 4.377, 18.949], [6.596, 4.367, 16.037], [7.765, 9.995, 15.593], [7.419, 7.902, 18.545], [8.947, 1.781, 16.263], [1.116, 9.579, 15.405], [8.088, 4.336, 15.701], [6.319, 9.588, 15.493], [5.528, 0.163, 14.53], [6.27, 3.032, 16.831], [4.906, 7.793, 18.704], [5.637, 4.537, 14.885], [6.365, 5.703, 16.908], [10.544, 8.591, 15.061], [2.56, 8.972, 14.761], [2.858, 4.188, 15.936], [1.018, 0.492, 14.895], [8.725, 7.14, 16.191], [4.157, 6.555, 15.746], [3.531, 1.403, 16.355]]}, "run_times": ["melt and quench of 2 cells with the learned potential PET-MAD, 64 runs (166 atoms): 2,567 to 7,205 s each on 4 vCPUs (AMD EPYC, Intel Xeon).", "r²SCAN relaxation, 128 runs (166 atoms): 124 to 1,775 s each on 16 vCPUs (AMD EPYC, Intel Xeon).", "HSE06 single point, 4 runs (166 atoms): 391 to 830 s each on 16 vCPUs (AMD EPYC)."]}